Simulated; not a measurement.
{"material": "amorphous SiO₂/largely crystalline HfO₂ with an oxide layer of 75% Ge and 25% Gd", "family": "dipole layers between amorphous silica and largely crystalline hafnia", "design": {"dopant": "Gd", "codopant": "Ge", "share": 75}, "added_cations_1e14_per_cm2": {"Gd": 1.81, "Ge": 5.44}, "method": "Learned potentials made this structure. NEP89 quenched the two films, and PET-MAD relaxed them, and then, with every mass set to 25 u, melted the middle of the stack at 5000 K, held it at 3200 K for 4.5 ps, cooled it to 1400 K in 9 ps and then to 100 K, and relaxed it. r²SCAN in VASP at 420 eV (PAW, Γ point, dipole correction) then relaxed it for up to 12 steps, towards 0.12 eV/Å. Atoms tagged 0 stayed where the potentials put them, and those tagged 2 moved as one body. A threshold shift is the vacuum step of a blank, which is the same stack with a layer of HfO₂, less this stack's. The learned potential is poor for open 4f shells, so it melted Y in place of Gd, and only the DFT relaxation tells the two apart. There Gd is trivalent, with its 4f electrons held in the core, so their levels are left out of the gap. Our DFT code has no PAW file of Eu, Gd or Yb with 4f in the core, so VASP calculated these cells. The undoped ones are our DFT code's.", "check_against_measurements": "This method missed its check: for six elements, differences between mean shifts were 0.32 V off, where 0.25 was allowed and predicting no change gives 0.44. That supports a large change's direction, and not its size. The other quantities are unchecked. Measured with Gd alone, in other stacks: about −0.35 V from a cap of unknown dose, though +0.11 V without the gate's silicon overlayer (Caraveo-Frescas et al., Applied Physics Letters, 2012). No measured shift was compared for Ge.", "limits": "There is no silicon channel, gate metal or fixed charge, and the layer was put at the interface by hand. The potentials have no explicit long-range electrostatics. PET-MAD's energies favour large dipoles more than r²SCAN's do, so it probably exaggerates differences between layers. The slab's free faces can set its gap. The melt's height is fixed by an assumed volume for each oxide, which the added thickness mostly repeats.", "note": "This is one small glass. Its step scatters from glass to glass by 0.6 to 1.2 V, depending on the layer, so only the mean of many is a prediction. A state's shares are of its weight inside VASP's PAW spheres, and another division would give other shares.", "zero_of_the_shifts": "The blank only adds HfO₂ to HfO₂, which should shift nothing, yet its vacuum step lies 0.26 ± 0.05 V from that of the stack with no layer, for an unknown cause. So the zero of these shifts is unsure by about that much, and those from the blank were mostly more negative than the measured ones. This layer's mean shift is negative from the blank and positive from the stack with no layer, so the calculation doesn't show which way it moves a threshold.", "threshold_shift_of_all_cells_V": {"mean": -0.176, "standard_error": 0.08, "cells": 125, "mean_from_the_stack_with_no_layer": 0.092}, "r2SCAN": {"vacuum_step_hafnia_less_silica_eV": -0.325, "slab_gap_eV": 3.059, "highest_filled_state_shares": {"Si": 0.0, "O": 0.92, "Hf": 0.08, "Ge": 0.0, "Gd": 0.0}, "lowest_empty_state_shares": {"Si": 0.03, "O": 0.46, "Hf": 0.17, "Ge": 0.29, "Gd": 0.05}, "threshold_shift_V": -0.836, "largest_force_left_eV_per_angstrom": 0.113, "dopants": {"Gd": {"effective_coordination_number": 4.67, "oxygen_bond_angstrom": 2.258, "share_of_its_oxygens_on_Si": 0.62, "share_of_its_oxygens_on_Hf": 0.25}, "Ge": {"effective_coordination_number": 3.98, "oxygen_bond_angstrom": 1.753, "share_of_its_oxygens_on_Si": 0.29, "share_of_its_oxygens_on_Hf": 0.57}}, "Si_O_Si_bridges": 40, "oxygens_on_one_Si": 16, "O_O_bonds": 0}, "structure_from_the_learned_potentials": {"cell_angstrom": [10.5, 10.5, 30.0], "elements": "Si Si O O Si O Si O Si Si O O O O O O Si O O Si O O Si O O O O O Si O O O O Si O O Si Si O O Si O Si Si O O Si Si O O O O O O Si O O O O O O O Si O O Si O Si Si O O Si O O O O O O Hf O Hf O O O Hf O O O O O O O Hf O O Hf O O O Hf O Hf Hf Hf Hf O Hf O Hf Hf O Hf O O O O O Hf O O Hf Hf O O Hf Hf O O O O O O O O O Hf Hf O O O Hf O Hf Hf O O O Ge Ge O Ge Ge Gd O O O Ge O O O O O Ge O Gd O O", "tags": "01010000111000011101111001001111111001100001110001010110001110011110111022211112211121111122122211112122122121122121211221212111121112221121111211111111111111111111111", "positions_angstrom": [[4.026, 0.804, 6.398], [0.911, 3.519, 17.29], [7.85, 9.579, 5.552], [7.844, 6.222, 10.373], [6.425, 9.243, 6.31], [7.815, 1.216, 8.766], [9.622, 6.257, 6.227], [5.628, 2.714, 9.045], [4.263, 7.765, 11.823], [2.8, 2.448, 11.028], [1.356, 5.509, 12.44], [0.784, 2.546, 5.707], [5.471, 4.987, 5.758], [0.204, 5.222, 5.527], [9.85, 6.064, 7.846], [4.099, 9.33, 12.27], [7.195, 2.53, 9.514], [1.967, 9.53, 9.345], [6.724, 6.075, 7.819], [7.094, 5.375, 9.22], [0.209, 4.549, 10.186], [3.557, 3.729, 10.447], [0.554, 4.286, 11.76], [9.876, 7.841, 5.88], [8.093, 5.905, 5.718], [3.729, 1.417, 11.834], [2.8, 4.302, 5.646], [1.184, 4.244, 7.72], [7.274, 6.686, 11.848], [3.204, 4.448, 14.497], [1.404, 6.651, 9.125], [2.049, 1.735, 9.798], [7.732, 3.908, 15.253], [4.694, 3.992, 9.325], [5.646, 5.121, 9.95], [3.598, 0.368, 7.931], [8.024, 10.09, 8.675], [1.936, 7.985, 9.925], [5.82, 7.405, 11.668], [4.524, 2.376, 6.242], [1.084, 0.961, 6.01], [5.212, 10.276, 5.926], [9.383, 9.387, 6.122], [8.305, 9.365, 11.65], [9.859, 3.704, 12.654], [1.756, 8.8, 17.394], [1.238, 4.073, 6.108], [2.177, 0.593, 8.72], [4.113, 4.438, 7.899], [3.356, 0.448, 14.28], [6.049, 7.687, 5.911], [3.444, 7.595, 10.435], [2.629, 0.649, 5.53], [8.111, 9.348, 10.074], [4.129, 4.656, 15.857], [6.734, 9.429, 7.912], [9.28, 9.691, 7.727], [1.032, 0.646, 7.598], [7.858, 3.946, 8.954], [1.6, 2.979, 12.002], [0.995, 8.148, 11.255], [10.432, 10.447, 5.429], [4.257, 4.004, 6.341], [7.312, 2.498, 11.103], [7.311, 5.513, 12.956], [0.592, 9.248, 12.344], [8.839, 1.573, 13.928], [0.467, 5.274, 8.74], [3.277, 0.122, 12.721], [9.742, 10.048, 11.969], [1.648, 0.002, 12.46], [6.55, 6.152, 6.225], [5.409, 9.821, 23.759], [7.874, 8.402, 22.417], [2.859, 9.944, 23.873], [1.738, 6.464, 19.998], [6.404, 4.845, 17.758], [0.146, 1.263, 21.844], [4.372, 2.228, 17.919], [10.382, 9.972, 23.916], [9.71, 1.398, 23.563], [6.42, 2.513, 18.76], [0.34, 0.55, 17.851], [5.546, 0.537, 17.457], [9.477, 4.735, 23.43], [8.89, 5.449, 16.925], [0.975, 5.025, 17.989], [1.256, 10.148, 20.155], [8.371, 9.453, 17.967], [10.485, 5.091, 21.67], [2.97, 6.602, 23.8], [7.898, 4.55, 22.246], [4.83, 0.093, 15.602], [0.474, 3.061, 23.709], [8.343, 6.427, 23.89], [6.63, 10.006, 22.19], [7.47, 7.099, 15.562], [8.201, 1.468, 16.996], [5.399, 4.889, 21.783], [2.873, 4.953, 19.001], [5.438, 1.345, 21.954], [5.446, 7.926, 19.671], [4.114, 8.284, 23.311], [1.803, 3.057, 22.184], [7.238, 0.594, 18.75], [2.626, 8.311, 21.897], [1.515, 10.007, 22.266], [0.195, 8.24, 21.902], [4.165, 1.098, 23.564], [0.155, 1.45, 19.689], [3.402, 5.28, 17.136], [9.536, 8.077, 23.468], [0.283, 6.487, 23.772], [5.32, 8.224, 21.682], [2.704, 4.849, 21.956], [8.77, 1.194, 19.856], [5.691, 1.788, 24.571], [6.076, 4.664, 19.711], [10.066, 3.069, 18.174], [8.561, 3.007, 24.272], [6.84, 6.376, 22.373], [10.114, 4.976, 19.619], [7.949, 0.917, 22.842], [1.074, 3.249, 20.256], [4.233, 4.985, 23.465], [8.492, 7.377, 17.7], [9.687, 6.056, 14.311], [4.24, 3.524, 19.492], [4.493, 6.107, 19.458], [3.39, 3.062, 23.634], [9.625, 6.873, 19.177], [5.008, 8.657, 15.47], [2.31, 2.904, 17.911], [5.462, 6.814, 23.747], [2.644, 1.193, 22.042], [1.597, 6.511, 22.202], [7.926, 3.565, 17.487], [3.733, 8.796, 19.264], [5.922, 4.34, 24.251], [8.26, 4.288, 19.454], [9.262, 10.381, 16.431], [4.692, 3.164, 16.237], [1.884, 8.423, 19.339], [6.751, 2.855, 23.332], [1.738, 6.66, 15.12], [0.414, 8.576, 13.77], [3.208, 0.675, 16.875], [2.473, 5.855, 13.746], [8.269, 5.559, 15.187], [0.606, 0.226, 15.407], [0.149, 7.359, 14.964], [7.536, 0.388, 13.926], [0.478, 2.027, 13.989], [6.496, 9.786, 20.081], [6.32, 7.655, 17.758], [7.167, 10.271, 12.344], [5.794, 7.255, 16.103], [9.89, 8.132, 16.347], [6.904, 6.532, 20.294], [3.666, 6.866, 13.021], [6.078, 1.158, 14.447], [8.026, 9.691, 15.051], [1.646, 10.439, 16.825], [0.693, 3.229, 15.734], [7.719, 3.366, 12.971], [5.184, 5.804, 15.38], [8.301, 7.879, 12.266]]}, "structure_after_r2SCAN": {"cell_angstrom": [10.5, 10.5, 30.0], "elements": "Si Si O O Si O Si O Si Si O O O O O O Si O O Si O O Si O O O O O Si O O O O Si O O Si Si O O Si O Si Si O O Si Si O O O O O O Si O O O O O O O Si O O Si O Si Si O O Si O O O O O O Hf O Hf O O O Hf O O O O O O O Hf O O Hf O O O Hf O Hf Hf Hf Hf O Hf O Hf Hf O Hf O O O O O Hf O O Hf Hf O O Hf Hf O O O O O O O O O Hf Hf O O O Hf O Hf Hf O O O Ge Ge O Ge Ge Gd O O O Ge O O O O O Ge O Gd O O", "tags": "01010000111000011101111001001111111001100001110001010110001110011110111022211112211121111122122211112122122121122121211221212111121112221121111211111111111111111111111", "positions_angstrom": [[4.026, 0.804, 6.398], [0.87, 3.664, 17.342], [7.85, 9.579, 5.552], [7.866, 6.248, 10.366], [6.425, 9.243, 6.31], [7.815, 1.216, 8.766], [9.622, 6.257, 6.227], [5.628, 2.714, 9.045], [4.302, 7.828, 11.79], [2.792, 2.488, 11.014], [1.36, 5.556, 12.436], [0.784, 2.546, 5.707], [5.471, 4.987, 5.758], [0.204, 5.222, 5.527], [9.85, 6.064, 7.846], [4.132, 9.388, 12.257], [7.2, 2.533, 9.518], [1.956, 9.542, 9.348], [6.724, 6.075, 7.819], [7.11, 5.389, 9.226], [0.206, 4.57, 10.186], [3.554, 3.766, 10.433], [0.547, 4.336, 11.766], [9.876, 7.841, 5.88], [8.093, 5.905, 5.718], [3.738, 1.478, 11.826], [2.8, 4.302, 5.646], [1.184, 4.244, 7.72], [7.308, 6.753, 11.839], [3.18, 4.563, 14.515], [1.404, 6.658, 9.133], [2.065, 1.754, 9.78], [7.716, 4.03, 15.304], [4.705, 4.003, 9.325], [5.662, 5.129, 9.953], [3.598, 0.368, 7.931], [8.024, 10.09, 8.675], [1.951, 7.994, 9.929], [5.861, 7.475, 11.626], [4.524, 2.376, 6.242], [1.084, 0.961, 6.01], [5.212, 10.276, 5.926], [9.383, 9.387, 6.122], [8.33, 9.429, 11.64], [9.843, 3.767, 12.65], [1.686, 8.957, 17.504], [1.238, 4.073, 6.108], [2.177, 0.593, 8.72], [4.113, 4.438, 7.899], [3.361, 0.539, 14.272], [6.049, 7.687, 5.911], [3.477, 7.642, 10.405], [2.629, 0.649, 5.53], [8.064, 9.361, 10.076], [4.088, 4.79, 15.894], [6.734, 9.429, 7.912], [9.28, 9.691, 7.727], [1.032, 0.646, 7.598], [7.862, 3.955, 8.956], [1.595, 3.026, 11.982], [1.044, 8.164, 11.284], [10.432, 10.447, 5.429], [4.257, 4.004, 6.341], [7.322, 2.518, 11.104], [7.331, 5.599, 12.965], [0.602, 9.319, 12.305], [8.864, 1.609, 14.0], [0.467, 5.274, 8.74], [3.303, 0.176, 12.718], [9.781, 10.126, 11.839], [1.687, 0.037, 12.43], [6.55, 6.152, 6.225], [5.306, 10.002, 23.761], [7.772, 8.583, 22.419], [2.756, 10.126, 23.874], [1.683, 6.638, 20.026], [6.304, 4.97, 17.762], [0.058, 1.455, 21.856], [4.317, 2.381, 17.961], [10.279, 10.154, 23.917], [9.608, 1.579, 23.564], [6.374, 2.661, 18.792], [0.3, 0.755, 17.872], [5.516, 0.71, 17.467], [9.375, 4.917, 23.432], [8.819, 5.618, 16.973], [0.935, 5.175, 18.03], [1.188, 10.337, 20.178], [8.356, 9.637, 17.969], [10.385, 5.281, 21.671], [2.868, 6.783, 23.802], [7.796, 4.731, 22.248], [4.816, 0.251, 15.632], [0.372, 3.242, 23.711], [8.241, 6.609, 23.892], [6.528, 10.187, 22.191], [7.44, 7.23, 15.533], [8.159, 1.645, 17.023], [5.302, 5.074, 21.782], [2.83, 5.134, 19.034], [5.336, 1.527, 21.956], [5.403, 8.108, 19.687], [4.011, 8.465, 23.313], [1.701, 3.238, 22.185], [7.197, 0.751, 18.756], [2.524, 8.492, 21.898], [1.412, 10.189, 22.268], [0.103, 8.419, 21.913], [4.063, 1.279, 23.565], [0.086, 1.627, 19.713], [3.33, 5.402, 17.156], [9.433, 8.258, 23.469], [0.181, 6.669, 23.773], [5.215, 8.414, 21.685], [2.601, 5.03, 21.958], [8.709, 1.366, 19.859], [5.589, 1.969, 24.573], [6.017, 4.847, 19.724], [10.002, 3.244, 18.209], [8.458, 3.189, 24.273], [6.737, 6.557, 22.375], [10.046, 5.148, 19.628], [7.847, 1.099, 22.844], [0.997, 3.43, 20.27], [4.13, 5.166, 23.467], [8.494, 7.567, 17.697], [9.721, 6.142, 14.38], [4.194, 3.71, 19.493], [4.44, 6.296, 19.442], [3.287, 3.243, 23.636], [9.576, 7.044, 19.183], [5.004, 8.827, 15.531], [2.261, 3.03, 17.963], [5.36, 6.995, 23.749], [2.541, 1.374, 22.044], [1.494, 6.693, 22.204], [7.851, 3.725, 17.524], [3.703, 8.994, 19.29], [5.819, 4.522, 24.253], [8.186, 4.488, 19.454], [9.23, 10.581, 16.454], [4.631, 3.287, 16.267], [1.865, 8.6, 19.436], [6.648, 3.036, 23.334], [1.783, 6.894, 15.047], [0.296, 8.729, 13.748], [3.186, 0.815, 16.895], [2.478, 5.967, 13.73], [8.259, 5.685, 15.214], [0.598, 0.333, 15.446], [0.145, 7.511, 14.964], [7.522, 0.455, 13.962], [0.521, 2.131, 14.036], [6.453, 9.949, 20.085], [6.325, 7.802, 17.784], [7.208, 10.318, 12.377], [5.78, 7.393, 16.13], [9.882, 8.281, 16.348], [6.822, 6.708, 20.319], [3.708, 6.905, 12.969], [6.062, 1.281, 14.426], [7.939, 9.809, 15.165], [1.615, 10.581, 16.887], [0.667, 3.365, 15.782], [7.682, 3.413, 13.015], [5.122, 5.957, 15.407], [8.348, 7.938, 12.248]]}, "run_times": ["melt and quench of 2 cells with the learned potential PET-MAD, 64 runs (167 atoms): 2,115 to 6,260 s each on 4 vCPUs (AMD EPYC, Intel Xeon).", "r²SCAN relaxation in VASP, 127 runs (167 atoms): 898 to 16,058 s each on 16 vCPUs (AMD EPYC, Intel Xeon).", "HSE06 single point in VASP, 4 runs (167 atoms): 1,691 to 2,529 s each on 16 vCPUs (AMD EPYC).", "r²SCAN relaxation in VASP, with no result as it passed its time limit: 24,004 s on 16 vCPUs (AMD EPYC)."]}